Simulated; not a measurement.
{"formula": "Sr3Au2In7", "space_group": "R-3m", "property": "optical response and colour of a metal", "method": {"name": "r²SCAN", "program": "dft", "known_error": "In our tests on 21 metals, its reflectance near 633 nm missed the measured one by 4 percentage points in the median, but by 19 to 28 in copper, TiN and AuAl₂, and in an earlier test by 38 in VN."}, "notes": ["The spectrum is that of independent particles, without local fields or spin–orbit coupling. The free electrons' damping isn't calculated, but taken as 0.1 eV. The transitions between bands are smeared by 0.1 eV, and their lifetimes, which would smooth peaks and dips, are left out.", "A reflectance is a flat surface's at normal incidence, and the colour is that of its mirror reflection in daylight. They and ε are means over polarisations. The film is free-standing and has that mean ε, and the sunlight is AM1.5G. The sphere is far smaller than the wavelength, and a value for a range is a mean over photon energy.", "The lowest plasmon is taken as the first energy at which ε₁ rises through zero with an ε₂ under 2, or under 5 if that zero is sharp. The strongest peak of energy loss can lie far higher. Over 8 eV ε₁ often grazes zero, so the plasmon can be many eV wide, and another zero could have counted. Its energy hasn't been tested against measurement."], "values": {"unscreened_plasma_energy_of_free_electrons_eV": 4.97, "least_unscreened_plasma_energy_over_polarisations_eV": 4.22, "polarisation_of_plasmon_and_onset": "across c", "lowest_plasmon_eV": 10.89, "interband_onset_eV": null, "reflectance_percent": {"450 nm": 58, "550 nm": 65, "633 nm": 70, "650 nm": 70}, "permittivity_at_633_nm": {"ε1": -14, "ε2": 16}, "interband_ε2": {"0.5 eV": 85, "0.75 eV": 53, "1 eV": 41, "1.25 eV": 33, "1.5 eV": 27, "2 eV": 15, "3 eV": 11, "5 eV": 3.8}, "plasmonic_quality_−ε1/ε2_at_633_nm": 0.85, "colour_CIELAB": {"L*": 85, "a*": 1, "b*": 6, "C*": 6}, "sunlight_absorbed_by_an_opaque_piece_percent": 30, "daylight_through_a_10_nm_film_percent": 28, "width_of_hyperbolic_range_eV": 0.0, "absorption_of_a_small_sphere_in_water_um2_per_um3": {"400 to 700 nm": 18, "700 to 1350 nm": 3.9}, "mean_interband_ε2_from_800_to_2500_nm": 44}, "structure": {"cell": {"a": 6.223, "c": 28.682}, "sites": [["Sr", "3a", 0, 0, 0], ["Sr", "6c", 0, 0, 0.1424], ["Au", "6c", 0, 0, 0.3365], ["In", "3b", 0, 0, 0.5], ["In", "18h", 0.1624, 0.8376, 0.2551]], "relaxed_in": "r²SCAN", "starting_structure": "a calculated one from the Alexandria database"}, "ground_state": {"method": "r²SCAN", "program": "dft", "energy_above_hull_meV_per_atom": 92, "magnetic_order": "none"}, "notes_on_the_results": {"notes": ["The free electrons' plasma energy is 4.97 eV (5.3 across c and 4.2 along c). The plasmon is given for light polarised across c, where the crystal conducts best. With the transitions between bands, the lowest plasmon lies at 10.89 eV, where that polarisation's ε₁ rises through zero and ε₂, with the free electrons' part, is 0.56.", "For light polarised across c, the ε₂ of the transitions between bands is already over 1 at 0.3 eV, the lowest energy that is looked at, so no onset is given. A clear window, in which it stays under 1 just above the plasmon, is looked for only where the plasmon lies under 5 eV.", "At 633 nm, depending on the polarisation, it reflects 66% across c and 76% along c, a contrast of 10 points.", "The absorption of a small sphere of it in water has no strong, clear peak between 0.5 and 5 eV, but rises to 139 μm² per μm³ by 5 eV. The sphere's plasmon needs ε₁ near −3.5 and a small ε₂."]}, "run_times": {"this_property": ["r²SCAN single point with independent-particle optics (12 atoms, 196 k-points, 185 bands, k·p interpolation between the k-points): 1.8 min on 4 vCPUs (AMD EPYC)."]}}